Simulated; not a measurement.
{"formula": "Ti6IrN", "space_group": "P-1", "property": "optical response and colour of a metal", "method": {"name": "r²SCAN", "program": "dft", "known_error": "In our tests on 21 metals, its reflectance near 633 nm missed the measured one by 4 percentage points in the median, but by 19 to 28 in copper, TiN and AuAl₂, and in an earlier test by 38 in VN."}, "notes": ["The spectrum is that of independent particles, without local fields or spin–orbit coupling. The free electrons' damping isn't calculated, but taken as 0.1 eV. The transitions between bands are smeared by 0.1 eV, and their lifetimes, which would smooth peaks and dips, are left out.", "A reflectance is a flat surface's at normal incidence, and the colour is that of its mirror reflection in daylight. They and ε are means over polarisations. The film is free-standing and has that mean ε, and the sunlight is AM1.5G. The sphere is far smaller than the wavelength, and a value for a range is a mean over photon energy.", "The lowest plasmon is taken as the first energy at which ε₁ rises through zero with an ε₂ under 2, or under 5 if that zero is sharp. The strongest peak of energy loss can lie far higher. Over 8 eV ε₁ often grazes zero, so the plasmon can be many eV wide, and another zero could have counted. Its energy hasn't been tested against measurement."], "values": {"unscreened_plasma_energy_of_free_electrons_eV": 2.15, "least_unscreened_plasma_energy_over_polarisations_eV": 1.62, "polarisation_of_plasmon_and_onset": "in the direction in which the crystal conducts best", "lowest_plasmon_eV": 16.26, "interband_onset_eV": null, "reflectance_percent": {"450 nm": 53, "550 nm": 55, "633 nm": 56, "650 nm": 56}, "permittivity_at_633_nm": {"ε1": 3.5, "ε2": 26}, "interband_ε2": {"0.5 eV": 57, "0.75 eV": 37, "1 eV": 35, "1.25 eV": 34, "1.5 eV": 31, "2 eV": 26, "3 eV": 17, "5 eV": 9.6}, "colour_CIELAB": {"L*": 79, "a*": -1, "b*": 2, "C*": 2}, "sunlight_absorbed_by_an_opaque_piece_percent": 43, "daylight_through_a_10_nm_film_percent": 18, "width_of_hyperbolic_range_eV": 0.0, "absorption_of_a_small_sphere_in_water_um2_per_um3": {"400 to 700 nm": 12, "700 to 1350 nm": 3.9}, "mean_interband_ε2_from_800_to_2500_nm": 37}, "structure": {"cell": {"a": 4.643, "b": 5.254, "c": 5.344, "alpha": 97.25, "beta": 113.01, "gamma": 90.94}, "sites": [["Ti", "2i", 0.0957, 0.6171, 0.2456], ["Ti", "2i", 0.2715, 0.1727, 0.5311], ["Ti", "2i", 0.4363, 0.7081, 0.8413], ["Ir", "1a", 0, 0, 0], ["N", "1h", 0.5, 0.5, 0.5]], "relaxed_in": "r²SCAN", "starting_structure": "a calculated one from the Alexandria database"}, "ground_state": {"method": "r²SCAN", "program": "dft", "energy_above_hull_meV_per_atom": 52, "magnetic_order": "none"}, "notes_on_the_results": {"notes": ["The free electrons' plasma energy is 2.15 eV (2.5 at 49° from b, 2.2 at 10° from a and 1.6 at 41° from c). The plasmon is given for light polarised in the direction in which the crystal conducts best. That polarisation's ε₁ first rises through zero at 0.56 eV, but with an ε₂ of 55 that is too damped to count as a plasmon. The lowest zero that is sharp, or has little loss, is the plasmon at 16.26 eV.", "For light polarised in the direction in which the crystal conducts best, the ε₂ of the transitions between bands is already over 1 at 0.3 eV, the lowest energy that is looked at, so no onset is given. A clear window, in which it stays under 1 just above the plasmon, is looked for only where the plasmon lies under 5 eV.", "At 633 nm, depending on the polarisation, the reflectance runs from 54 to 57%, a contrast of 3 points.", "The absorption of a small sphere of it in water has no strong, clear peak between 0.5 and 5 eV, but rises to 55 μm² per μm³ by 5 eV. The sphere's plasmon needs ε₁ near −3.5 and a small ε₂.", "From 2.20 eV to 3.21 eV, ε₁ is negative for one polarisation and positive for another, and that is the widest of several such stretches. But to count as hyperbolic it has to be larger in size than ε₂ in both, and no such range is 0.05 eV wide. Within that stretch it comes nearest at 2.65 eV, where ε is −4.7 + 20i at 33° from c and 4.6 + 19i at 15° from b."]}, "run_times": {"this_property": ["r²SCAN single point with independent-particle optics (8 atoms, 512 k-points, 120 bands, k·p interpolation between the k-points): 56 s on 16 vCPUs (AMD EPYC)."]}}